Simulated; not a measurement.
{"material": "amorphous Mo₇₀Co₃₀", "nominal_atomic_percent": {"Co": 30.0, "Mo": 70.0}, "how_its_cells_were_made": "The learned potential PET-OMat-S 1.0 cooled 6 melts of about 100 atoms (starting temperature 1900 to 2100 K) at 15 to 17 K/ps, with its pressure corrected to DFT's, to 45% of their starting temperature, and then to 300 K in a few ps. VASP, in r²SCAN at one k-point, with collinear spin from a ferromagnetic start, then relaxed each glass's atoms and volume at 0 K. So fast a quench leaves more disorder than a real glass has, and the composition may really crystallise or unmix.", "cell": "Number 4 of 6. One cell's values scatter about the glass's.", "atoms_in_the_cell": {"Co": 30, "Mo": 70}, "structure": {"method": "A learned potential's quench, relaxed in r²SCAN by VASP.", "cubic_cell_side_angstrom": 11.276, "positions_angstrom": {"Co": [[0.78, 10.8, 7.86], [8.89, 1.33, 2.4], [1.55, 7.22, 8.38], [0.04, 1.5, 2.18], [6.59, 7.42, 11.13], [3.36, 0.45, 4.1], [7.26, 2.89, 6.18], [2.56, 2.34, 10.02], [7.1, 2.6, 10.23], [0.93, 2.8, 6.34], [6.91, 4.95, 10.71], [10.38, 10.58, 1.58], [2.14, 6.29, 1.7], [1.14, 10.75, 5.37], [2.88, 9.47, 7.55], [3.26, 5.5, 8.76], [0.39, 8.88, 3.77], [2.57, 0.8, 6.58], [7.16, 0.27, 9.9], [7.84, 10.57, 3.22], [5.83, 0.6, 3.78], [2.66, 4.26, 0.27], [0.33, 5.14, 0.48], [6.13, 6.48, 6.18], [5.17, 10.53, 8.83], [7.88, 3.52, 1.11], [4.4, 0.52, 1.79], [7.57, 7.09, 4.37], [3.88, 5.2, 2.64], [2.62, 8.4, 2.74]], "Mo": [[10.31, 0.51, 6.64], [1.57, 4.01, 2.58], [10.26, 6.96, 5.13], [9.73, 10.81, 9.53], [4.75, 9.79, 2.92], [0.75, 8.64, 1.06], [8.42, 6.58, 9.52], [0.7, 0.17, 10.99], [2.49, 1.65, 1.24], [1.69, 10.73, 2.61], [8.03, 10.37, 0.71], [7.15, 2.88, 3.5], [6.48, 9.24, 4.85], [8.69, 5.26, 3.28], [5.09, 4.45, 6.96], [9.61, 2.49, 4.72], [4.79, 1.11, 10.6], [10.06, 3.48, 7.23], [1.29, 5.38, 6.67], [3.47, 6.93, 6.66], [7.6, 10.48, 7.43], [9.53, 4.01, 10.1], [2.95, 4.29, 5.01], [2.16, 6.83, 10.75], [5.55, 9.95, 0.17], [10.94, 6.75, 10.17], [5.79, 6.47, 8.72], [1.03, 4.47, 9.17], [6.95, 8.18, 2.14], [10.12, 3.64, 2.01], [6.3, 5.56, 1.94], [8.3, 4.97, 5.76], [3.09, 9.21, 4.99], [11.14, 4.52, 4.59], [8.53, 1.72, 8.32], [7.73, 0.67, 5.37], [8.85, 6.04, 0.8], [9.56, 8.59, 11.16], [5.19, 3.34, 0.88], [2.88, 0.2, 9.04], [5.82, 4.78, 4.39], [1.06, 9.24, 9.65], [6.66, 1.19, 1.25], [2.86, 2.93, 7.7], [10.27, 6.03, 7.66], [1.38, 1.88, 4.25], [3.0, 9.81, 0.39], [5.34, 8.7, 7.13], [4.84, 11.0, 6.22], [4.22, 2.72, 3.15], [11.06, 6.48, 2.43], [0.09, 1.82, 8.85], [9.38, 8.46, 2.78], [9.29, 1.52, 11.2], [4.72, 7.14, 4.2], [1.82, 6.62, 4.27], [10.38, 11.21, 3.95], [7.28, 8.97, 9.41], [4.57, 5.75, 11.07], [4.86, 3.66, 9.5], [0.47, 2.86, 0.01], [10.14, 8.66, 8.15], [5.82, 1.69, 7.94], [4.42, 7.66, 1.36], [7.99, 7.63, 6.98], [0.82, 8.42, 6.34], [9.25, 9.39, 5.38], [7.5, 4.35, 8.27], [4.08, 8.26, 9.53], [4.86, 2.21, 5.54]]}}, "density": {"method": "The volume that VASP's r²SCAN gave after the learned potential's quench.", "known_error": "Against 31 measured amorphous metals it was 3% high on average, and its root-mean-square error in a change was 9%.", "g_per_cm3": 9.83}}